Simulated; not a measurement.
{"formula": "YAgS2", "space_group": "R-3m", "property": "Bader charges", "method": {"name": "r²SCAN+rVV10, with Bader's analysis of the density", "program": "our DFT code", "known_error": "In our tests on over 100 crystals, our DFT code's and VASP's mean charges of an element differed by 0.01 e in the median, and by about 0.3 e at most, in perchlorates, where our DFT code's match a calculation with all the electrons."}, "notes": ["A Bader charge is not an oxidation state: in a salt it's usually smaller, and in an alloy it also counts how the atoms share the space.", "Our own script averages the atoms' charges, and gives any maximum of the density on a bond between two like atoms of a non-metal or metalloid to those atoms.", "The remaining notes are on the crystal's structure and ground state.", "r²SCAN+rVV10 puts Cu's and Ag's filled d levels too high, so such a compound's gap is typically 0.6 to 1.1 eV too narrow, and can close."], "structure": {"cell": {"a": 4.032, "c": 22.571}, "sites": [["Ag", "3a", 0, 0, 0], ["Y", "3b", 0, 0, 0.5], ["S", "6c", 0, 0, 0.1035]], "relaxed_in": "r²SCAN+rVV10", "starting_structure": "a calculated one from the Alexandria database"}, "values": {"mean_charges_e": {"Ag": 0.37, "Y": 2.05, "S": -1.21}, "mean_basin_volumes_Å3": {"Ag": 30.5, "Y": 14.4, "S": 30.5}}, "ground_state": {"method": "r²SCAN+rVV10", "program": "our DFT code", "energy_above_hull_meV_per_atom": 79, "magnetic_order": "none"}, "notes_on_the_results": {"notes": ["The remaining notes are on the crystal's structure and ground state.", "The crystal lies 79 meV per atom above another structure of this formula, one built by analogy with a form of YAgTe₂, in space group P-42_1m."]}, "run_times": {"this_property": ["Our DFT code, r²SCAN+rVV10 single point with Bader charges (4 atoms, 400 k-points): 12 s on 4 vCPUs (Intel Xeon)."]}}